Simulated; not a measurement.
{"formula": "CaLa3Ru", "space_group": "Pm-3m", "property": "relaxed structure and formation energy", "method": {"name": "r²SCAN", "program": "dft", "known_error": "On alloys and other crystals with few anions or none in our tests, it missed measured formation enthalpies by 0.05 eV per atom and volumes by 1.5% on average. Its competing phases and elements may have used any of our builds. Put on one zero, their energies agreed within 0.13 meV per atom in nine of ten, but about one magnetic run in fifty ended in another state."}, "notes": ["A learned potential took the relaxation's first steps, and DFT finished it. No distortion of lower symmetry was looked for, except any that an order of spins or orbitals brings, so the crystal may be unstable against one.", "The hull is built from a list of measured and predicted phases of these elements, in the same method. Most of those were relaxed by a learned potential and then loosely by DFT, which in a few left the potential's cell as it was.", "In our tests the cohesive energies of 22 transition metals missed by 0.4 eV per atom on average, and a compound carries its elements' errors in proportion.", "The states at the Fermi level are averaged over about 0.1 eV.", "The formation energy is relative to fcc Ca, double hcp La and hcp Ru.", "Our list of phases has no other structure of this formula, so none was compared."], "values": {"formation_energy_eV_per_atom": -0.18, "energy_above_hull_meV_per_atom": 37, "cohesive_energy_eV_per_atom": 4.21, "band_gap_eV": 0.0, "states_at_fermi_level_per_eV_per_atom": 0.8, "unenhanced_sommerfeld_coefficient_mJ_per_K2_per_mol_of_atoms": 1.88, "density_g_per_cm3": 5.12, "volume_Å3_per_atom": 36.18, "magnetic_order": "none", "dimensions_of_bonding": 3, "is_polar": false, "nearest_neighbours_Å": {"La–Ru": 2.83, "Ca–La": 4.0}, "neighbours": {"Ca": "12 La at 4.00 Å [cuboctahedron]", "La": "2 Ru at 2.83 Å (180° apart), 4 Ca at 4.00 Å and 8 La at 4.00 Å", "Ru": "6 La at 2.83 Å [octahedron]"}, "lowest_mixture_of_other_formulas": [{"formula": "La4Ru", "space_group": "I4_1/amd", "share_of_atoms": 0.5, "formation_energy_eV_per_atom": -0.244, "structure_is_from": "Alexandria"}, {"formula": "La2Ru", "space_group": "Pnma", "share_of_atoms": 0.3, "formation_energy_eV_per_atom": -0.319, "structure_is_from": "OQMD"}, {"formula": "Ca", "share_of_atoms": 0.2}], "energy_above_that_mixture_meV_per_atom": 37}, "structure": {"cell": {"a": 5.656}, "sites": [["Ca", "1a", 0, 0, 0], ["La", "3c", 0, 0.5, 0.5], ["Ru", "1b", 0.5, 0.5, 0.5]], "relaxed_in": "r²SCAN", "before_relaxation": {"source": "a calculated one from the Open Quantum Materials Database", "space_group": "Pm-3m", "cell": {"a": 5.65}, "sites": [["Ca", "1a", 0, 0, 0], ["La", "3c", 0, 0.5, 0.5], ["Ru", "1b", 0.5, 0.5, 0.5]]}}, "notes_on_the_results": {"notes": ["No lower state came from starting with parallel or opposed spins. The first, coarse run had moments, which died in the relaxation."]}, "run_times": {"relaxation_and_ground_state": ["The learned potential PET-MAD, first guess at the structure, which DFT may not use (5 atoms): 14 s on 4 vCPUs (AMD EPYC).", "r²SCAN single point, 7 runs: from 7 s (5 atoms, 256 k-points, light settings) to 32 s (10 atoms, 128 k-points, spin-polarised, light settings) on 4 vCPUs (AMD EPYC), summing to 1.7 min.", "r²SCAN relaxation, 3 runs (5 atoms): from 16 s (500 k-points, 4 steps) to 29 s (256 k-points, spin-polarised, 5 steps) on 4 vCPUs (AMD EPYC), summing to 73 s.", "r²SCAN single point with band energies (5 atoms, 256 k-points, bands at 68 k-points): 12 s on 4 vCPUs (AMD EPYC).", "Together these used 13 vCPU-minutes."]}}